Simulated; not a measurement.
{"formula": "Al2SiO", "space_group": "I-42d", "property": "lattice thermal conductivity", "of": {"temperature_K": 300}, "method": {"name": "the phonons' Boltzmann equation by relaxation times, with three-phonon and isotope scattering but none by electrons, and wave-like tunnelling between branches, on forces from r²SCAN", "program": "The DFT code and phono3py 4.13, with our own scripts for the force constants", "known_error": "In our tests near 300 K, some in PBEsol, crystals that were too anharmonic for this method or had imaginary modes came out at 0.3 to 4 times the measured value."}, "notes": ["The crystal is taken as perfectly ordered, and any mixing of its elements on one kind of site, as in a solid solution, would usually lower the conductivity, and greatly if their masses differ widely.", "In r²SCAN the crystal has no gap, or one of under 0.1 eV. Heat that electrons carry, which is most of a good metal's, is left out, and so is their scattering of phonons. In our test, InAs, InSb and black phosphorus, whose calculated gaps are under 0.1 eV, came within 13% of their measured conductivities. Cu, TiC and θ-TaN came within 15% of the lattice's part in published calculations that have that scattering, but W was 4 times as high. Al was about 2 to 3.5 times as high as published even without it. TiN, HfN, TaC and NbC, which were checked for their high values, were 4 to 9 times as high as published lattice parts.", "The supercells' electrons are smeared by 0.2 eV, which weakens any anomaly that comes from the Fermi surface.", "Wavevectors q are in the reciprocal axes of the conventional cell."], "caution": "Some of these results are doubtful; see the notes after them.", "structure": {"cell": {"a": 4.881, "c": 10.397}, "sites": [["Al", "8d", 0.3343, 0.25, 0.125], ["Si", "4a", 0, 0, 0], ["O", "4b", 0, 0, 0.5]], "relaxed_in": "r²SCAN", "starting_structure": "a guess, made by putting other elements into a known structure and scaling its cell"}, "values": {"conductivity_W_per_m_K": null}, "ground_state": {"method": "r²SCAN", "program": "dft", "energy_above_hull_meV_per_atom": 430, "magnetic_order": "none"}, "notes_on_the_results": {"notes": ["The conductivity isn't settled, since the fitted force constants give imaginary phonons, among them one of 56i cm⁻¹ at q = (1/4, 1/4, 0) (in the Brillouin zone of I-42d), with 50% of its kinetic energy on Al, 31% on Si and 19% on O. That may be the fit's error or a real instability.", "With the imaginary modes simply left out, phono3py gives 2.8 W/(m K) at 300 K, as a mean over directions. That is by relaxation times and tunnelling, and without four-phonon scattering. It may be far off, and counts as no value. In our test in DFT, five real crystals with modes of up to 110i cm⁻¹ came out at 0.3 to 1.9 times their measured conductivities.", "A separate calculation of its harmonic spectrum, by frozen waves, found no imaginary mode at its own wavevectors.", "The remaining notes are on the crystal's structure and ground state.", "The crystal's relaxation moved far from the starting structure.", "The ground state's bands, in r²SCAN, touch or overlap only slightly, and that functional can close a real gap."]}, "run_times": {"this_property": ["Drawing of randomly displaced supercells: 1 s on 4 vCPUs (Intel Xeon).", "r²SCAN single point, 144 runs: from 4 s (24 atoms, 45 k-points) to 37 s (40 atoms, 96 k-points) on 16 vCPUs, summing to 25 min.", "phono3py, harmonic phonons, after a fit of force constants to given forces (8 atoms, 1,210 q-points): 25 s on 16 vCPUs (AMD EPYC).", "phono3py, phonon Boltzmann transport by relaxation times with three-phonon scattering, after a fit of force constants to given forces (8 atoms, 1,210 q-points): 70 s on 16 vCPUs (Intel Xeon).", "Together these used 7.1 vCPU-hours."]}}